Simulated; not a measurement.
{"formula": "FeVAsO6", "space_group": "P4_2nm", "property": "Bader charges", "method": {"name": "r²SCAN+U (U = 2.5 eV on Fe and 1 eV on V), with Bader's analysis of the density", "program": "our DFT code", "known_error": "In our tests on over 100 crystals, our DFT code's and VASP's mean charges of an element differed by 0.01 e in the median, and by about 0.3 e at most, in perchlorates, where our DFT code's match a calculation with all the electrons."}, "notes": ["A Bader charge is not an oxidation state: in a salt it's usually smaller, and in an alloy it also counts how the atoms share the space.", "Our own script averages the atoms' charges, and gives any maximum of the density on a bond between two like atoms of a non-metal or metalloid to those atoms.", "The remaining notes are on the crystal's structure and ground state.", "In our tests on oxides, the gap in r²SCAN with a U missed measured ones by 0.5 eV on average, and was about as often too wide as too narrow.", "r²SCAN+U can choose the wrong magnetic order, or give one to a crystal that really has none."], "values": {"mean_charges_e": {"Fe": 1.98, "V": 2.25, "As": 2.9, "O": -1.19}, "mean_basin_volumes_Å3": {"Fe": 7.4, "V": 6.9, "As": 5.9, "O": 11.3}}, "structure": {"cell": {"a": 4.467, "c": 8.793}, "sites": [["Fe", "2a", 0, 0, 0], ["V", "2a", 0, 0, 0.3298], ["As", "2a", 0, 0, 0.6626], ["O", "4c", 0.1858, 0.1858, 0.5016], ["O", "4c", 0.1973, 0.1973, 0.817], ["O", "4c", 0.2103, 0.2103, 0.1657]], "relaxed_in": "r²SCAN+U (U = 2.5 eV on Fe and 1 eV on V)", "starting_structure": "a guess, made by putting other elements into another crystal's structure, and relaxing or resizing it with learned potentials"}, "ground_state": {"method": "r²SCAN+U", "program": "our DFT code", "energy_above_hull_meV_per_atom": 4, "magnetic_order": "antiferromagnetic"}, "run_times": {"this_property": ["Our DFT code, r²SCAN+U single point with Bader charges (36 atoms, 144 k-points, spin-polarised): 78 s on 16 vCPUs (AMD EPYC)."]}}